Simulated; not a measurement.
{"formula": "ZnFeSn2O6", "space_group": "P1", "property": "vacancy", "of": {"defect": "O vacancy", "site": ["O", "1a", 0.5495, 0.4022, 0.3572], "charge": 0}, "method": {"name": "r²SCAN+U (U = 2.5 eV on Fe) supercell, relaxed in a fixed cell", "program": "dft", "known_error": ""}, "notes": ["It is in an antiferromagnetic supercell of 80 atoms that repeats every 10.6 Å.", "With a U, the energy of elemental O has a shift that is fitted to measured formation enthalpies.", "In the compound the chemical potential of O is at most its element's, and wherever it is lower, the vacancy costs less by as much.", "Only the neutral defect was calculated, though in a crystal with a gap a charged one may cost less.", "An element's sites are numbered in the order in which the structure lists them.", "The values leave out spin–orbit coupling.", "The remaining notes are on the crystal's structure and ground state.", "In our tests on oxides, the gap in r²SCAN with a U missed measured ones by 0.5 eV on average, and was about as often too wide as too narrow.", "r²SCAN+U can choose the wrong magnetic order, or give one to a crystal that really has none.", "With a U, an order of the d orbitals can distort a crystal far more than it really does."], "caution": "Some of these results are doubtful; see the notes after them.", "values": {"formation_energy_with_its_atom_put_in_its_element_eV": 4.1, "element_as": "O₂'s fitted energy", "change_of_net_moment_muB": 0.0}, "structure": {"cell": {"a": 5.286, "b": 5.332, "c": 5.591, "alpha": 91.9, "beta": 116.69, "gamma": 119.45}, "sites": [["Zn", "1a", 0, 0, 0], ["Fe", "1a", 0.4547, 0.7175, 0.178], ["Sn", "1a", 0.0335, 0.5078, 0.5464], ["Sn", "1a", 0.4326, 0.2068, 0.645], ["O", "1a", 0.2329, 0.797, 0.3567], ["O", "1a", 0.2347, 0.9177, 0.8388], ["O", "1a", 0.527, 0.601, 0.8465], ["O", "1a", 0.5495, 0.4022, 0.3572], ["O", "1a", 0.9176, 0.3042, 0.8366], ["O", "1a", 0.9525, 0.1221, 0.3519]], "relaxed_in": "r²SCAN+U (U = 2.5 eV on Fe)", "starting_structure": "a calculated one, made by putting other elements into a structure from the Materials Project or the Crystallography Open Database and relaxing it with the learned potential PET-OMat"}, "ground_state": {"method": "r²SCAN+U", "program": "dft", "energy_above_hull_meV_per_atom": 42, "magnetic_order": "antiferromagnetic", "kind_of_order_is_decided_in_this_method": false}, "notes_on_the_results": {"notes": ["Those differ slightly, which adds to the error of any difference between the runs, and can by itself fail a check.", "Of the sites that DFT relaxed, the cheapest is O4.", "Relaxing moves the nearest atoms: 2 Sn by between 0.30 Å inwards and 0.06 Å outwards; 1 Fe by 0.14 Å outwards; 1 Zn by 0.12 Å outwards.", "The crystal's gap in r²SCAN+U is 0.67 eV, and the vacancy leaves 1.0 electrons in it, about 0.2 eV above the valence band.", "Taken as a simple anion's, the vacancy frees two electrons. A U can hold them on single atoms, so relaxations were started with them on chosen atoms, and with none chosen. In the lowest, no single atom with a U takes up much of them. Every start ended in that state. Other placements may be lower.", "A learned potential (PET-OMat) gave DFT its first guesses, and found no other low minimum by pushing the atoms around this vacancy. Also relaxed: O1, 0.12 eV higher, or less, since a start of its electrons didn't finish (its largest move is Sn's 0.29 Å and its highest filled level lies about 0.2 eV above the valence band); O6, 0.16 eV higher (its largest move is Sn's 0.26 Å); O5, 0.23 eV higher (its largest move is Zn's 0.31 Å and its highest filled level lies about 0.2 eV above the valence band); O2, 0.32 eV higher; O3, 0.34 eV higher.", "The remaining notes are on the crystal's structure and ground state.", "The crystal's relaxation began in space group R3 with 10 atoms in the primitive cell, and didn't keep that symmetry.", "The lowest calculated mixture of competing phases rests on the fitted energy of Fe, with which that metal's compounds are usually off by 0.1 eV for each of its atoms, and seldom by over 0.3. Alloys and other metal-rich compounds of Fe are left out in r²SCAN+U, and one of them might lower the mixture.", "The magnetic order is undecided, since the lowest states are too close to rank with confidence.", "The gap depends on the order: in r²SCAN+U and on the same k-points, another state, with a net moment of 4.0 μB per formula unit, has a gap that is 0.08 eV narrower."]}, "run_times": {"this_property": ["The learned potential PET-OMat, relaxations of a supercell with a vacancy (79 atoms, 6 defect positions): 2.2 min on 16 vCPUs (AMD EPYC).", "r²SCAN+U relaxation in a fixed cell, 16 runs (12 k-points, spin-polarised): from 2.6 min (79 atoms, 6 steps) to 11 min (79 atoms, 7 steps) on 16 vCPUs, summing to 82 min.", "r²SCAN+U single point, 4 runs (spin-polarised): from 12 s (20 atoms, 48 k-points) to 5.2 min (79 atoms, 48 k-points) on 16 vCPUs, summing to 9.0 min.", "r²SCAN+U relaxation in a fixed cell, with its SCF unconverged, 2 runs (79 atoms, 12 k-points, spin-polarised): 14 to 17 min each on 16 vCPUs (AMD EPYC).", "r²SCAN+U relaxation in a fixed cell (79 atoms, 12 k-points, spin-polarised, 8 steps): 77 min on 32 vCPUs (AMD EPYC).", "r²SCAN+U relaxation in a fixed cell (79 atoms, 12 k-points, spin-polarised, 8 steps): 54 min on 16 vCPUs (AMD EPYC).", "Together these used 89 vCPU-hours.", "Its runs, timed or not, include those on the perfect crystal, but not any shared ones behind its element's energy."]}}